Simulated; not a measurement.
{"material": "amorphous Al₀.₈P₀.₂O₁.₇ on Si", "family": "amorphous insulators on silicon, germanium and other cubic channels", "design": {"channel": "Si", "host": "Al", "guest": "P", "share": 0.2, "nitrogen": 0}, "what": "one periodic stack of amorphous Al₀.₈P₀.₂O₁.₇ and Si(001), with two interfaces", "formula": "Al40O101P10Si88", "method": "A stack is periodic, with two abrupt interfaces on Si(001), and has no native oxide, interlayer, hydrogen or fixed charge. The insulator has just enough extra anions to take the electrons of the faces' cut bonds. The insulator was melted and quenched between the faces by the learned potential PET-MAD, with every mass set to 25 u, under restraints that keep the channel whole, its back bonds free of anions, the anions apart and the film unpolarised. Then r²SCAN relaxed it for up to about eight steps at one k-point, with the channel's inner planes held, and lined up the two sides by the potentials at their atoms. The insulator's edges are medians over 6 cells of the glass alone, which PET-MAD quenched and r²SCAN relaxed. They are from PBE0 with 1/ε∞ of exact exchange, in one snapshot of PET-MAD's zero-point and 300 K vibrations. The channel's edges are HSE06's at r²SCAN's lattice, with the valence edge raised as spin–orbit coupling raises r²SCAN's. The code is our DFT code, but for the channel's lattice and spin–orbit shift and the glass's ε∞, which are VASP's.", "check_against_measurements": {"summary": "This method failed its check, against internal photoemission from one group on 12 channels and photoemission from seven groups on silicon. Between channels, a change in the insulator's conduction edge over the channel's valence edge was 0.68 eV off (root mean square), where 0.5 was allowed and predicting no change gives 0.70. A change of insulator was 0.69 eV off for electrons, against 0.64, and 0.87 for holes, against 0.92. Without silica, both were about twice as far off as predicting no change. Against internal photoemission, the conduction edges of insulators other than silica lay 0.5 eV too low on silicon, on average, and 0.5 eV too high on germanium. Barriers for holes were 0.7 eV too high on average, and Al₂O₃'s and HfO₂'s on silicon 0.9 to 2.3 eV too high. Nine of the alloy channels weren't compared, SiGe among them. The channel's gap, which the barrier for electrons subtracts, is unchecked, as are the density, the permittivity and the bonds.", "properties": {}}, "caveats": ["The potential feels no long-range field, and it sets where the ions near the interface end up, and so the interface's dipole. Melting eight pairs again in r²SCAN moved their mean barriers by up to 0.7 eV, and the standard errors leave that out.", "A stack has a gap if r²SCAN gives it over 0.3 eV at its one k-point. The others are averaged in, and the mean is unsound if they are the majority.", "By our own rule, a cell is partly crystallised if its cations' strongest Bragg peak is over half a perfect crystal's. Glassy ones have 0.15 to 0.4 of it, and some lie between.", "The hybrid's gaps of these glasses can miss those of real films by about 2 eV either way. Silica's is 9.9 eV against a measured 8.9 (Afanas'ev and Stesmans, 2000)."], "why_null": "On silicon, melts by this potential put the conduction edges of Al₂O₃, AlN and ZrO₂ 0.9 to 1.7 eV below those from internal photoemission, so such melts' barriers are left null where the cations are mostly Al or mostly Zr.", "against_photoemission": "This very pair wasn't compared. In the check's Al₂O₃ on Si, the insulator's conduction edge over the channel's valence edge is 1.37 eV below the median of 4 series of measurements (whose values span 0.6 eV), and the barrier for holes is 1.87 eV above the median of 6 series of measurements (whose values span 1.0 eV). This design may miss by another amount.", "this_stack": {"electron_barrier_ev": null, "hole_barrier_ev": null, "r2scan_gap_at_one_k_point_ev": 0.094}, "mean_of_all_stacks": {"electron_barrier_ev": null, "hole_barrier_ev": null, "percent_with_a_gap": 30.0}, "partly_crystallised": false, "strongest_bragg_peak_of_the_cations": 0.199, "mean_atom_of_the_channel_faces": {"bonds_to_insulator_anions": 2.062, "bonds_to_insulator_cations": 0.0, "bonds_along_the_face": 0.0, "share_with_under_four_bonds": 0.0}, "largest_force_left_ev_angstrom": 0.077, "quench_ps": 13.8, "structure_from_learned_potential": {"lattice_angstrom": [[10.88, 0.0, 0.0], [0.0, 10.88, 0.0], [0.0, 0.0, 32.445]], "sites_fractional": [["Si", 0.9541, 0.0016, 0.4258], ["Si", 0.2811, 0.2324, 0.4166], ["Si", 0.0444, 0.5461, 0.4249], ["Si", 0.2353, 0.7641, 0.4051], ["Si", 0.5315, 0.0294, 0.4126], ["Si", 0.7375, 0.2342, 0.4193], ["Si", 0.4692, 0.4606, 0.4217], ["Si", 0.7606, 0.7768, 0.4238], ["Si", 0.1273, 0.3691, 0.3855], ["Si", 0.3868, 0.1213, 0.3688], ["Si", 0.1028, 0.8986, 0.375], ["Si", 0.3795, 0.6224, 0.3781], ["Si", 0.6267, 0.3784, 0.3795], ["Si", 0.8685, 0.1281, 0.3748], ["Si", 0.6305, 0.8733, 0.3762], ["Si", 0.8763, 0.6292, 0.384], ["Si", 0.0027, 0.2539, 0.3377], ["Si", 0.2469, 0.9998, 0.3335], ["Si", 0.9944, 0.7511, 0.3363], ["Si", 0.2481, 0.4962, 0.3375], ["Si", 0.5089, 0.2583, 0.3333], ["Si", 0.7498, 0.9999, 0.3337], ["Si", 0.5018, 0.7481, 0.3357], ["Si", 0.7539, 0.5042, 0.3386], ["Si", 0.125, 0.125, 0.2934], ["Si", 0.375, 0.375, 0.2934], ["Si", 0.125, 0.625, 0.2934], ["Si", 0.375, 0.875, 0.2934], ["Si", 0.625, 0.125, 0.2934], ["Si", 0.875, 0.375, 0.2934], ["Si", 0.625, 0.625, 0.2934], ["Si", 0.875, 0.875, 0.2934], ["Si", 0.0, 0.0, 0.2515], ["Si", 0.25, 0.25, 0.2515], ["Si", 0.0, 0.5, 0.2515], ["Si", 0.25, 0.75, 0.2515], ["Si", 0.5, 0.0, 0.2515], ["Si", 0.75, 0.25, 0.2515], ["Si", 0.5, 0.5, 0.2515], ["Si", 0.75, 0.75, 0.2515], ["Si", 0.125, 0.375, 0.2096], ["Si", 0.375, 0.125, 0.2096], ["Si", 0.125, 0.875, 0.2096], ["Si", 0.375, 0.625, 0.2096], ["Si", 0.625, 0.375, 0.2096], ["Si", 0.875, 0.125, 0.2096], ["Si", 0.625, 0.875, 0.2096], ["Si", 0.875, 0.625, 0.2096], ["Si", 0.0, 0.25, 0.1677], ["Si", 0.25, 0.0, 0.1677], ["Si", 0.0, 0.75, 0.1677], ["Si", 0.25, 0.5, 0.1677], ["Si", 0.5, 0.25, 0.1677], ["Si", 0.75, 0.0, 0.1677], ["Si", 0.5, 0.75, 0.1677], ["Si", 0.75, 0.5, 0.1677], ["Si", 0.125, 0.125, 0.1257], ["Si", 0.375, 0.375, 0.1257], ["Si", 0.125, 0.625, 0.1257], ["Si", 0.375, 0.875, 0.1257], ["Si", 0.625, 0.125, 0.1257], ["Si", 0.875, 0.375, 0.1257], ["Si", 0.625, 0.625, 0.1257], ["Si", 0.875, 0.875, 0.1257], ["Si", 0.0003, 0.9962, 0.0844], ["Si", 0.2518, 0.2527, 0.0812], ["Si", 0.9989, 0.5013, 0.083], ["Si", 0.2536, 0.7512, 0.0826], ["Si", 0.4934, 0.9999, 0.0815], ["Si", 0.7535, 0.2485, 0.0843], ["Si", 0.5, 0.4979, 0.0849], ["Si", 0.7477, 0.7561, 0.0823], ["Si", 0.1259, 0.3821, 0.0393], ["Si", 0.3727, 0.1249, 0.0362], ["Si", 0.1202, 0.8715, 0.0424], ["Si", 0.3853, 0.6243, 0.0415], ["Si", 0.6235, 0.372, 0.0443], ["Si", 0.8742, 0.1184, 0.0425], ["Si", 0.6116, 0.8695, 0.0382], ["Si", 0.8862, 0.6407, 0.0414], ["Si", 0.0172, 0.2259, 0.0015], ["Si", 0.2165, 0.0127, 0.9971], ["Si", 0.0241, 0.6844, 0.9819], ["Si", 0.2383, 0.5354, 0.9998], ["Si", 0.531, 0.2324, 0.9963], ["Si", 0.7246, 0.0139, 0.0013], ["Si", 0.5165, 0.7153, 0.9902], ["Si", 0.7316, 0.5246, 0.0087], ["O", 0.9774, 0.7859, 0.9487], ["O", 0.0685, 0.6642, 0.7411], ["Al", 0.8627, 0.9915, 0.6972], ["O", 0.7682, 0.9406, 0.9608], ["Al", 0.958, 0.5585, 0.7288], ["O", 0.3905, 0.7916, 0.674], ["O", 0.461, 0.9964, 0.4574], ["P", 0.4063, 0.3999, 0.5913], ["O", 0.6397, 0.9021, 0.5237], ["O", 0.1726, 0.7111, 0.5166], ["O", 0.174, 0.6307, 0.6584], ["O", 0.8098, 0.2732, 0.4597], ["Al", 0.2259, 0.2261, 0.6826], ["O", 0.4895, 0.7394, 0.7409], ["O", 0.8273, 0.1327, 0.6807], ["O", 0.2036, 0.8323, 0.7354], ["O", 0.8276, 0.8575, 0.6659], ["O", 0.2627, 0.5162, 0.4942], ["Al", 0.1629, 0.4833, 0.6397], ["O", 0.2935, 0.4757, 0.9582], ["Al", 0.4603, 0.5686, 0.7456], ["O", 0.1986, 0.385, 0.6828], ["O", 0.3864, 0.2334, 0.6832], ["O", 0.5934, 0.1567, 0.6472], ["O", 0.2546, 0.9532, 0.9536], ["O", 0.6962, 0.1073, 0.8205], ["Al", 0.7786, 0.7048, 0.6788], ["Al", 0.9418, 0.3712, 0.7775], ["O", 0.5289, 0.6731, 0.8595], ["P", 0.3162, 0.205, 0.8586], ["O", 0.8495, 0.9793, 0.8879], ["Al", 0.8637, 0.4716, 0.6377], ["O", 0.2783, 0.4428, 0.6038], ["O", 0.816, 0.9761, 0.7504], ["O", 0.8685, 0.7433, 0.589], ["O", 0.9, 0.5777, 0.6796], ["O", 0.102, 0.3912, 0.904], ["Al", 0.1767, 0.688, 0.8565], ["O", 0.4129, 0.0272, 0.6363], ["Al", 0.7285, 0.5547, 0.9239], ["Al", 0.541, 0.3292, 0.9029], ["O", 0.7562, 0.5608, 0.835], ["O", 0.6299, 0.1304, 0.4282], ["O", 0.4367, 0.7141, 0.5101], ["Al", 0.6066, 0.7494, 0.5104], ["O", 0.4148, 0.1757, 0.8262], ["Al", 0.8412, 0.8412, 0.9286], ["O", 0.7857, 0.4636, 0.9665], ["O", 0.6142, 0.91, 0.8745], ["Al", 0.8878, 0.1867, 0.4992], ["O", 0.3702, 0.3986, 0.7532], ["O", 0.5735, 0.0878, 0.5605], ["O", 0.8762, 0.2348, 0.7682], ["Al", 0.4983, 0.1329, 0.6053], ["Al", 0.3383, 0.8881, 0.6296], ["O", 0.3362, 0.8213, 0.583], ["P", 0.2599, 0.0744, 0.7572], ["O", 0.2958, 0.9494, 0.5096], ["O", 0.3603, 0.3177, 0.8868], ["O", 0.504, 0.4475, 0.6212], ["Al", 0.2252, 0.4529, 0.7325], ["Al", 0.9449, 0.4237, 0.9415], ["O", 0.1446, 0.6566, 0.4215], ["O", 0.6383, 0.6216, 0.9809], ["O", 0.1985, 0.7266, 0.8037], ["Al", 0.3088, 0.7962, 0.533], ["O", 0.26, 0.108, 0.452], ["O", 0.9385, 0.0331, 0.8205], ["O", 0.5779, 0.559, 0.7854], ["O", 0.9779, 0.1706, 0.8794], ["O", 0.1177, 0.1223, 0.9865], ["O", 0.2841, 0.8715, 0.4393], ["Al", 0.0597, 0.3006, 0.8629], ["O", 0.0012, 0.9755, 0.6177], ["P", 0.09, 0.997, 0.6535], ["Al", 0.2292, 0.9501, 0.9018], ["O", 0.5623, 0.3634, 0.8396], ["P", 0.6878, 0.0132, 0.548], ["Al", 0.7664, 0.626, 0.5801], ["Al", 0.8666, 0.8835, 0.6116], ["Al", 0.8258, 0.1, 0.7865], ["Al", 0.6162, 0.4863, 0.6561], ["O", 0.0395, 0.5458, 0.4761], ["O", 0.4384, 0.451, 0.5489], ["O", 0.1735, 0.6742, 0.9907], ["Al", 0.6897, 0.0443, 0.8746], ["O", 0.4096, 0.2597, 0.5898], ["O", 0.6066, 0.1809, 0.8867], ["O", 0.7457, 0.775, 0.8104], ["O", 0.3754, 0.3418, 0.4305], ["O", 0.8405, 0.4799, 0.5814], ["O", 0.7234, 0.5944, 0.6352], ["O", 0.2945, 0.0911, 0.8844], ["Al", 0.2533, 0.4437, 0.9087], ["O", 0.0647, 0.4342, 0.7469], ["O", 0.1916, 0.8985, 0.6523], ["O", 0.3749, 0.0469, 0.7326], ["O", 0.0068, 0.8395, 0.7818], ["O", 0.6538, 0.6415, 0.5445], ["O", 0.1969, 0.2493, 0.8382], ["O", 0.7992, 0.7121, 0.7375], ["Al", 0.4026, 0.7001, 0.895], ["Al", 0.4717, 0.3292, 0.7176], ["O", 0.9513, 0.2775, 0.9609], ["Al", 0.734, 0.6143, 0.7817], ["O", 0.9773, 0.0813, 0.4663], ["O", 0.6775, 0.7348, 0.4613], ["O", 0.7406, 0.3759, 0.6605], ["Al", 0.5942, 0.5206, 0.8426], ["O", 0.7714, 0.0902, 0.5204], ["O", 0.9761, 0.3966, 0.8298], ["Al", 0.2454, 0.7181, 0.6954], ["P", 0.143, 0.574, 0.51], ["O", 0.5361, 0.4796, 0.7037], ["O", 0.2884, 0.5795, 0.8796], ["O", 0.5043, 0.3022, 0.954], ["O", 0.0194, 0.4192, 0.6219], ["Al", 0.704, 0.225, 0.679], ["O", 0.6127, 0.7295, 0.6782], ["O", 0.5542, 0.9394, 0.7008], ["O", 0.5099, 0.51, 0.4655], ["O", 0.8583, 0.4753, 0.8993], ["O", 0.1494, 0.1255, 0.6492], ["O", 0.0127, 0.5483, 0.9634], ["O", 0.5997, 0.4838, 0.9011], ["O", 0.8669, 0.8806, 0.4343], ["O", 0.0254, 0.6442, 0.8575], ["O", 0.5907, 0.2195, 0.721], ["O", 0.0889, 0.5149, 0.5479], ["O", 0.6323, 0.1242, 0.9859], ["P", 0.9678, 0.0366, 0.8662], ["Al", 0.4849, 0.0914, 0.6874], ["O", 0.4568, 0.7311, 0.9446], ["O", 0.7558, 0.7164, 0.9052], ["O", 0.276, 0.8057, 0.8814], ["Al", 0.9781, 0.4052, 0.5661], ["Al", 0.8457, 0.8322, 0.7726], ["P", 0.5162, 0.8055, 0.7006], ["Al", 0.6652, 0.7681, 0.8594], ["P", 0.1206, 0.7694, 0.7673], ["Al", 0.4209, 0.5487, 0.5077], ["O", 0.0254, 0.983, 0.6951], ["O", 0.848, 0.5009, 0.7641], ["O", 0.1866, 0.1749, 0.734], ["O", 0.9607, 0.2821, 0.5337], ["Al", 0.9115, 0.5353, 0.8535], ["O", 0.7564, 0.9753, 0.587], ["O", 0.0775, 0.9599, 0.879], ["Al", 0.5741, 0.21, 0.832], ["P", 0.3213, 0.9844, 0.4658], ["O", 0.3026, 0.5978, 0.7285]]}, "structure_after_r2scan": {"lattice_angstrom": [[10.88, 0.0, 0.0], [0.0, 10.88, 0.0], [0.0, 0.0, 32.445]], "sites_fractional": [["Si", 0.9582, 0.9942, 0.4241], ["Si", 0.2828, 0.2312, 0.4174], ["Si", 0.0484, 0.5441, 0.4247], ["Si", 0.2363, 0.7616, 0.406], ["Si", 0.533, 0.0285, 0.413], ["Si", 0.7387, 0.2306, 0.4194], ["Si", 0.4698, 0.4579, 0.4214], ["Si", 0.764, 0.7739, 0.4227], ["Si", 0.1284, 0.3676, 0.3859], ["Si", 0.3867, 0.1196, 0.3694], ["Si", 0.1049, 0.8947, 0.375], ["Si", 0.3796, 0.6214, 0.3787], ["Si", 0.6275, 0.3764, 0.38], ["Si", 0.8692, 0.125, 0.375], ["Si", 0.6308, 0.872, 0.3766], ["Si", 0.8794, 0.6262, 0.384], ["Si", 0.0025, 0.2526, 0.3377], ["Si", 0.2466, 0.9989, 0.3335], ["Si", 0.9947, 0.7497, 0.336], ["Si", 0.2485, 0.4958, 0.3377], ["Si", 0.5087, 0.2571, 0.3335], ["Si", 0.749, 0.999, 0.3337], ["Si", 0.5015, 0.7473, 0.3359], ["Si", 0.7538, 0.5031, 0.3384], ["Si", 0.125, 0.125, 0.2934], ["Si", 0.375, 0.375, 0.2934], ["Si", 0.125, 0.625, 0.2934], ["Si", 0.375, 0.875, 0.2934], ["Si", 0.625, 0.125, 0.2934], ["Si", 0.875, 0.375, 0.2934], ["Si", 0.625, 0.625, 0.2934], ["Si", 0.875, 0.875, 0.2934], ["Si", 0.0, 0.0, 0.2515], ["Si", 0.25, 0.25, 0.2515], ["Si", 0.0, 0.5, 0.2515], ["Si", 0.25, 0.75, 0.2515], ["Si", 0.5, 0.0, 0.2515], ["Si", 0.75, 0.25, 0.2515], ["Si", 0.5, 0.5, 0.2515], ["Si", 0.75, 0.75, 0.2515], ["Si", 0.125, 0.375, 0.2096], ["Si", 0.375, 0.125, 0.2096], ["Si", 0.125, 0.875, 0.2096], ["Si", 0.375, 0.625, 0.2096], ["Si", 0.625, 0.375, 0.2096], ["Si", 0.875, 0.125, 0.2096], ["Si", 0.625, 0.875, 0.2096], ["Si", 0.875, 0.625, 0.2096], ["Si", 0.0, 0.25, 0.1677], ["Si", 0.25, 0.0, 0.1677], ["Si", 0.0, 0.75, 0.1677], ["Si", 0.25, 0.5, 0.1677], ["Si", 0.5, 0.25, 0.1677], ["Si", 0.75, 0.0, 0.1677], ["Si", 0.5, 0.75, 0.1677], ["Si", 0.75, 0.5, 0.1677], ["Si", 0.125, 0.125, 0.1257], ["Si", 0.375, 0.375, 0.1257], ["Si", 0.125, 0.625, 0.1257], ["Si", 0.375, 0.875, 0.1257], ["Si", 0.625, 0.125, 0.1257], ["Si", 0.875, 0.375, 0.1257], ["Si", 0.625, 0.625, 0.1257], ["Si", 0.875, 0.875, 0.1257], ["Si", 0.9977, 0.9962, 0.0844], ["Si", 0.252, 0.2519, 0.0814], ["Si", 0.9993, 0.4994, 0.0836], ["Si", 0.2594, 0.7439, 0.0841], ["Si", 0.4942, 0.9993, 0.0818], ["Si", 0.7552, 0.2456, 0.0841], ["Si", 0.5032, 0.4947, 0.0846], ["Si", 0.7472, 0.7551, 0.0822], ["Si", 0.123, 0.378, 0.0401], ["Si", 0.3756, 0.1263, 0.0366], ["Si", 0.1435, 0.8847, 0.048], ["Si", 0.3841, 0.6185, 0.0417], ["Si", 0.6274, 0.3685, 0.0435], ["Si", 0.8723, 0.1139, 0.0414], ["Si", 0.6081, 0.8663, 0.0386], ["Si", 0.8828, 0.6338, 0.0421], ["Si", 0.0163, 0.2224, 0.0023], ["Si", 0.2229, 0.0161, 0.9973], ["Si", 0.0127, 0.6693, 0.9833], ["Si", 0.2309, 0.5325, 0.0017], ["Si", 0.5337, 0.2301, 0.9968], ["Si", 0.7219, 0.0069, 0.0015], ["Si", 0.5139, 0.7115, 0.9921], ["Si", 0.7326, 0.5207, 0.0075], ["O", 0.9692, 0.778, 0.9525], ["O", 0.0707, 0.628, 0.7535], ["Al", 0.8686, 0.9759, 0.6959], ["O", 0.7603, 0.9317, 0.9606], ["Al", 0.9651, 0.5397, 0.7271], ["O", 0.3978, 0.7751, 0.6718], ["O", 0.4631, 0.9919, 0.4578], ["P", 0.4129, 0.3873, 0.5895], ["O", 0.6473, 0.8898, 0.5232], ["O", 0.1738, 0.7032, 0.5168], ["O", 0.1724, 0.6108, 0.659], ["O", 0.813, 0.2657, 0.4601], ["Al", 0.2336, 0.2092, 0.6792], ["O", 0.4946, 0.7237, 0.7389], ["O", 0.8342, 0.118, 0.6804], ["O", 0.1961, 0.8032, 0.732], ["O", 0.8342, 0.8427, 0.6646], ["O", 0.266, 0.5075, 0.4957], ["Al", 0.1667, 0.4671, 0.6368], ["O", 0.2847, 0.478, 0.9589], ["Al", 0.4655, 0.5517, 0.7434], ["O", 0.2081, 0.3676, 0.6791], ["O", 0.3935, 0.2149, 0.6821], ["O", 0.6008, 0.1421, 0.6456], ["O", 0.2524, 0.9464, 0.9549], ["O", 0.6981, 0.0927, 0.8202], ["Al", 0.7858, 0.6888, 0.6765], ["Al", 0.9486, 0.3516, 0.7742], ["O", 0.5333, 0.6593, 0.8592], ["P", 0.32, 0.1922, 0.8591], ["O", 0.8516, 0.9711, 0.8897], ["Al", 0.8691, 0.4585, 0.6356], ["O", 0.2849, 0.4314, 0.6016], ["O", 0.8179, 0.9597, 0.7489], ["O", 0.875, 0.7243, 0.5894], ["O", 0.9078, 0.5643, 0.6781], ["O", 0.1065, 0.3762, 0.9031], ["Al", 0.1832, 0.6795, 0.8562], ["O", 0.4211, 0.0122, 0.6344], ["Al", 0.7418, 0.5402, 0.9182], ["Al", 0.5448, 0.3177, 0.9023], ["O", 0.7622, 0.5427, 0.833], ["O", 0.6306, 0.1287, 0.4298], ["O", 0.4398, 0.7064, 0.5095], ["Al", 0.61, 0.7387, 0.5086], ["O", 0.4185, 0.1596, 0.8274], ["Al", 0.8363, 0.8317, 0.9293], ["O", 0.7915, 0.4696, 0.9644], ["O", 0.6192, 0.8969, 0.8742], ["Al", 0.8956, 0.1761, 0.497], ["O", 0.3747, 0.3816, 0.7507], ["O", 0.5848, 0.0766, 0.5595], ["O", 0.8819, 0.2145, 0.7689], ["Al", 0.5061, 0.1199, 0.6032], ["Al", 0.3456, 0.8737, 0.6275], ["O", 0.3384, 0.8057, 0.5817], ["P", 0.2621, 0.0549, 0.7534], ["O", 0.2994, 0.9459, 0.5101], ["O", 0.3622, 0.3058, 0.8873], ["O", 0.5082, 0.4333, 0.6206], ["Al", 0.2301, 0.4353, 0.7288], ["Al", 0.9581, 0.4134, 0.9384], ["O", 0.1478, 0.6565, 0.4255], ["O", 0.6344, 0.6195, 0.986], ["O", 0.2051, 0.7346, 0.8053], ["Al", 0.3113, 0.7896, 0.5308], ["O", 0.2638, 0.108, 0.4536], ["O", 0.9359, 0.0112, 0.8209], ["O", 0.5817, 0.544, 0.7839], ["O", 0.9811, 0.1585, 0.8771], ["O", 0.1205, 0.1218, 0.9874], ["O", 0.2838, 0.8675, 0.4408], ["Al", 0.0649, 0.2874, 0.8608], ["O", 0.0106, 0.9541, 0.6161], ["P", 0.0976, 0.9775, 0.6521], ["Al", 0.231, 0.9398, 0.9026], ["O", 0.5622, 0.3503, 0.8387], ["P", 0.6978, 0.0004, 0.5465], ["Al", 0.7705, 0.6113, 0.578], ["Al", 0.8731, 0.8668, 0.6099], ["Al", 0.8269, 0.0807, 0.7858], ["Al", 0.6226, 0.4702, 0.6545], ["O", 0.0419, 0.5361, 0.4765], ["O", 0.4475, 0.4396, 0.5478], ["O", 0.1582, 0.6714, 0.9981], ["Al", 0.6917, 0.0327, 0.8747], ["O", 0.4157, 0.2468, 0.5889], ["O", 0.6101, 0.1696, 0.8864], ["O", 0.749, 0.7585, 0.8091], ["O", 0.3774, 0.3391, 0.4325], ["O", 0.844, 0.4654, 0.5796], ["O", 0.7297, 0.5779, 0.6339], ["O", 0.2965, 0.0806, 0.8859], ["Al", 0.2559, 0.4356, 0.9092], ["O", 0.0681, 0.4084, 0.7414], ["O", 0.2009, 0.8802, 0.6523], ["O", 0.3787, 0.0262, 0.73], ["O", 0.0075, 0.8272, 0.7782], ["O", 0.6564, 0.6323, 0.5437], ["O", 0.202, 0.2343, 0.8376], ["O", 0.8034, 0.694, 0.7361], ["Al", 0.408, 0.6902, 0.8955], ["Al", 0.4783, 0.3119, 0.7159], ["O", 0.9505, 0.2723, 0.9614], ["Al", 0.7396, 0.5948, 0.7794], ["O", 0.9858, 0.073, 0.4649], ["O", 0.6819, 0.7276, 0.4603], ["O", 0.7477, 0.3609, 0.6595], ["Al", 0.5977, 0.5069, 0.8407], ["O", 0.7831, 0.0766, 0.5198], ["O", 0.9871, 0.3832, 0.8263], ["Al", 0.2532, 0.7012, 0.6924], ["P", 0.1452, 0.5659, 0.5098], ["O", 0.5438, 0.4623, 0.7026], ["O", 0.294, 0.5693, 0.8794], ["O", 0.5061, 0.2972, 0.9538], ["O", 0.0232, 0.4039, 0.6202], ["Al", 0.7111, 0.2097, 0.6774], ["O", 0.6202, 0.7129, 0.6768], ["O", 0.5608, 0.9227, 0.6992], ["O", 0.5147, 0.5056, 0.4653], ["O", 0.8697, 0.4585, 0.8959], ["O", 0.1578, 0.1053, 0.6473], ["O", 0.0227, 0.539, 0.9607], ["O", 0.6085, 0.47, 0.8993], ["O", 0.8692, 0.8764, 0.4353], ["O", 0.0338, 0.6287, 0.8558], ["O", 0.597, 0.2018, 0.7196], ["O", 0.0913, 0.5077, 0.5483], ["O", 0.633, 0.1204, 0.9866], ["P", 0.9689, 0.0227, 0.8661], ["Al", 0.4928, 0.0747, 0.685], ["O", 0.4582, 0.7229, 0.9456], ["O", 0.76, 0.7042, 0.9036], ["O", 0.28, 0.7954, 0.8831], ["Al", 0.9824, 0.3931, 0.5639], ["Al", 0.8467, 0.8154, 0.7707], ["P", 0.523, 0.7886, 0.6986], ["Al", 0.6679, 0.7563, 0.8577], ["P", 0.1213, 0.7513, 0.7679], ["Al", 0.4245, 0.5408, 0.5071], ["O", 0.0315, 0.967, 0.6935], ["O", 0.8526, 0.4803, 0.7616], ["O", 0.1918, 0.1577, 0.7307], ["O", 0.9683, 0.2682, 0.5329], ["Al", 0.9204, 0.5198, 0.8496], ["O", 0.7647, 0.9607, 0.5861], ["O", 0.0788, 0.9473, 0.8798], ["Al", 0.5772, 0.1968, 0.8313], ["P", 0.3234, 0.9821, 0.4659], ["O", 0.3082, 0.581, 0.7263]]}, "definitions": "The barrier for holes is the channel's valence edge less the insulator's, and that for electrons is the insulator's conduction edge less the channel's. By our own rule, the glass's valence edge passes over one filled level for every 20 anions, which in oxides usually puts it 0.2 to 0.7 eV under the highest, and with nitrogen can put it further. Its conduction edge passes over up to as many empty levels that are spread over fewer than ten atoms.", "run_times": ["r²SCAN and HSE06 on the channel's crystal in our DFT code (8 atoms): 26 s on 16 vCPUs (Intel Xeon).", "melt, quench and vibrations of the glass with PET-MAD, 6 runs (119 atoms): 1,137 to 1,260 s each on 4 vCPUs (Intel Xeon).", "r²SCAN relaxation of the glass in our DFT code, 6 runs (119 atoms): 108 to 383 s each on 16 vCPUs (AMD EPYC, Intel Xeon).", "levels of the glass in our DFT code, once with HSE06 and twice with dielectric-dependent PBE0, 6 runs (119 atoms): 293 to 445 s each on 16 vCPUs (AMD EPYC).", "melt and quench of the insulator on the channel with PET-MAD, 10 runs (239 atoms): 562 to 1,714 s each on 16 vCPUs (AMD EPYC, Intel Xeon).", "r²SCAN relaxation of the stack in our DFT code, 10 runs (239 atoms): 91 to 303 s each on 16 vCPUs (AMD EPYC, Intel Xeon)."]}